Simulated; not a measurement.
{"formula": "K3BiCl6", "space_group": "P2_1/c", "property": "electric field gradients and quadrupole couplings", "method": {"name": "r²SCAN+rVV10", "program": "dft", "known_error": "In our tests on 74 crystals, 83 quadrupole couplings of various elements lay typically 10% from the measured ones, and within 25% four times in five, though small ones can be far off."}, "notes": ["The gradients are for atoms at rest. Vzz is the tensor's principal value of largest size. A coupling is the size of eQVzz/h, for the isotope's tabulated quadrupole moment Q (Stone, IAEA, INDC(NDS)-0833, 2021, and for Bi arXiv:2503.19488). A site's number counts its element's sites in the structure's order. The gradients are calculated with harder PAW data than usual, which can change the gradients at elements other than Bi by about a tenth.", "Spin–orbit coupling is left out, which can move the gradients at and beside Bi. In our tests it moved some heavy elements' by next to nothing, and Bi's in Bi₂Se₃ by over half.", "The remaining notes are on the crystal's structure and ground state.", "Without spin–orbit coupling, the gap in r²SCAN+rVV10 of a compound of Pb, Bi or Po can be far wider than the real one, as it is in PbTe and Bi₂Te₃.", "With spin–orbit coupling a gap in r²SCAN+rVV10 is usually too narrow, so it needn't be nearer the real one than the gap without."], "caution": "Some of these results are doubtful; see the notes after them.", "values": {"sites": {"K1": {"Vzz_1e21_V_per_m2": 0.7, "asymmetry": 0.78, "isotope": "39K", "quadrupole_coupling_size_MHz": 1.02, "highest_NQR_line_MHz": 0.558}, "K2": {"Vzz_1e21_V_per_m2": 1.09, "asymmetry": 0.86, "isotope": "39K", "quadrupole_coupling_size_MHz": 1.59, "highest_NQR_line_MHz": 0.888}, "Bi": {"Vzz_1e21_V_per_m2": 3.06, "asymmetry": 0.9, "Vzz_axis": "towards a neighbouring Cl", "isotope": "209Bi", "quadrupole_coupling_size_MHz": 31.2, "highest_NQR_line_MHz": 4.84}, "Cl1": {"Vzz_1e21_V_per_m2": 8.38, "asymmetry": 0.12, "isotope": "35Cl", "quadrupole_coupling_size_MHz": 16.5, "highest_NQR_line_MHz": 8.29}, "Cl2": {"Vzz_1e21_V_per_m2": 9.3, "asymmetry": 0.18, "isotope": "35Cl", "quadrupole_coupling_size_MHz": 18.4, "highest_NQR_line_MHz": 9.24}, "Cl3": {"Vzz_1e21_V_per_m2": 8.6, "asymmetry": 0.19, "isotope": "35Cl", "quadrupole_coupling_size_MHz": 17.0, "highest_NQR_line_MHz": 8.54}}}, "structure": {"cell": {"a": 7.287, "b": 7.99, "c": 12.55, "beta": 122.92}, "sites": [["K", "2a", 0, 0, 0], ["K", "4e", 0.2078, 0.087, 0.7429], ["Bi", "2d", 0.5, 0, 0.5], ["Cl", "4e", 0.1377, 0.174, 0.442], ["Cl", "4e", 0.2596, 0.7128, 0.4217], ["Cl", "4e", 0.406, 0.0617, 0.2629]], "relaxed_in": "r²SCAN+rVV10", "starting_structure": "a calculated one from the Open Quantum Materials Database"}, "ground_state": {"method": "r²SCAN+rVV10", "program": "dft", "energy_above_hull_meV_per_atom": 21, "magnetic_order": "none"}, "notes_on_the_results": {"notes": ["By Löwdin's projections, Bi's p orbital along the axis of Vzz holds 0.60 electrons, and the two across it 0.61 each on average. These counts move charge from anions to cations, so they compare only between sites with like neighbours, and to about 0.03 electron. In our tests an imbalance of under 0.2 electron followed the gradient poorly.", "Where the asymmetry is near 1, Vzz's sign and axis say little.", "The remaining notes are on the crystal's structure and ground state.", "Learned potentials relaxed some other structures of this formula and put them higher, and DFT didn't calculate them, so one may still be lower."]}, "run_times": {"this_property": ["r²SCAN+rVV10 single point with electric field gradients (20 atoms, 72 k-points, 800 eV cutoff): 44 s on 16 vCPUs (Intel Xeon).", "r²SCAN+rVV10 single point (20 atoms, 72 k-points): 22 s on 16 vCPUs (Intel Xeon).", "Together these used 18 vCPU-minutes."]}}